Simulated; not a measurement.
{"formula": "ZrPd4Al3", "space_group": "R-3m", "property": "orbital make-up of the electronic states", "method": {"name": "r²SCAN, with Löwdin's projections of the states", "program": "our DFT code", "known_error": "In our tests on 61 crystals, our DFT code and VASP agreed within 0.05 eV on a centre and 1 point on a share nine times in ten, but another choice of orbitals often changes a share by 10 to 60% of itself, and typically moves a centre by 0.1 eV, or by 0.3 for an early metal's d and 0.7 for a metal's p."}, "notes": ["Our DFT code projects the states on free atoms' orbitals, made orthogonal by Löwdin's method, and our own script averages over energy, so counts and shares are approximate.", "A shell's centre is the mean energy of the middle 80% of its filled states, over all its element's atoms, and its marks are the means around their 10% and 90% points. Its count includes its share of the bonds, so a formally empty shell has one too.", "Energies are from the Fermi level, and states are counted down to −12 eV, or −17 for Zr 4d and Al 3p. A shell may have gaps between its marks, so its centre is a mean and needn't be a level. Weight in a distant band can pull a mark far out, and the centre too.", "Densities of states are of both spins, and are converged to about 5%, except beside narrow peaks and in dips. Those at the Fermi level are averaged over about 0.1 eV, so beside a steep edge they take in its tail.", "The rest of the states lies in shells that aren't named, such as most elements' outer s, or in no orbital, as between the atoms. Most metals' empty p shells aren't projected on, so their neighbours' counts and shares take in part of that weight."], "structure": {"cell": {"a": 4.3, "c": 23.39}, "sites": [["Zr", "3a", 0, 0, 0], ["Pd", "6c", 0, 0, 0.1303], ["Pd", "6c", 0, 0, 0.3941], ["Al", "3b", 0, 0, 0.5], ["Al", "6c", 0, 0, 0.2477]], "relaxed_in": "r²SCAN", "starting_structure": "a calculated one from the Alexandria database"}, "values": {"filled_shells": {"Zr 4d": {"electrons_per_atom": 2.8, "centre_eV": -2.4, "lower_mark_eV": -5.5, "upper_mark_eV": -0.2}, "Pd 4d": {"electrons_per_atom": 9.3, "centre_eV": -3.98, "lower_mark_eV": -5.7, "upper_mark_eV": -2.4}, "Al 3p": {"electrons_per_atom": 2.2, "centre_eV": -3.81, "lower_mark_eV": -7.2, "upper_mark_eV": -0.7}}, "states_at_the_fermi_level_per_eV_per_atom": 0.52, "mean_states_per_eV_per_atom_in_ranges_from_the_fermi_level": {"−1.5 to 0 eV": 0.45, "−0.3 to 0 eV": 0.46, "0 to 0.3 eV": 0.52, "0 to 1.5 eV": 0.4}, "shares_at_the_fermi_level_percent": {"Zr 4d": 35, "Pd 4d": 27, "Al 3p": 25, "the rest": 13}, "states_at_the_fermi_level_per_eV_per_atom_of_its_element": {"Zr 4d": 1.46, "Pd 4d": 0.28, "Al 3p": 0.35}}, "ground_state": {"method": "r²SCAN", "program": "our DFT code", "energy_above_hull_meV_per_atom": 68, "magnetic_order": "none"}, "notes_on_the_results": {"notes": ["Within 1.5 eV of the Fermi level the density of states, per eV and atom and averaged over about 0.1 eV, is highest (0.57) at −0.95 eV. It stays above half of that from −1.58 to +1.18 eV, which reaches beyond those 1.5 eV. Within 1.5 eV of the Fermi level it is lowest (0.25) at +1.40 eV."]}, "run_times": {"this_property": ["Our DFT code, r²SCAN single point with density of states (8 atoms, 10×10×10 k-mesh, 18×18×18 k-mesh for the density of states): 23 s on 16 vCPUs (AMD EPYC)."]}}